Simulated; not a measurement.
{"formula": "NaNbCl6", "space_group": "P2_1/c", "property": "electric field gradients and quadrupole couplings", "method": {"name": "r²SCAN+rVV10", "program": "dft", "known_error": "In our tests on 74 crystals, 83 quadrupole couplings of various elements lay typically 10% from the measured ones, and within 25% four times in five, though small ones can be far off."}, "notes": ["The gradients are for atoms at rest. Vzz is the tensor's principal value of largest size. A coupling is the size of eQVzz/h, for the isotope's tabulated quadrupole moment Q (Stone, IAEA, INDC(NDS)-0833, 2021). A site's number counts its element's sites in the structure's order.", "The remaining notes are on the crystal's structure and ground state.", "The gap of a halide in r²SCAN+rVV10 is typically 25 to 35% too narrow, by our tests."], "structure": {"cell": {"a": 6.308, "b": 6.79, "c": 18.73, "beta": 91.15}, "sites": [["Na", "4e", 0.2033, 0.1878, 0.2527], ["Nb", "4e", 0.2592, 0.7145, 0.6129], ["Cl", "4e", 0.0506, 0.0345, 0.8461], ["Cl", "4e", 0.0816, 0.0097, 0.654], ["Cl", "4e", 0.1056, 0.7472, 0.0028], ["Cl", "4e", 0.3835, 0.6826, 0.7391], ["Cl", "4e", 0.4146, 0.0852, 0.0889], ["Cl", "4e", 0.4409, 0.1052, 0.4107]], "relaxed_in": "r²SCAN+rVV10", "starting_structure": "a measured one from the Crystallography Open Database"}, "values": {"sites": {"Na": {"Vzz_1e21_V_per_m2": 0.45, "asymmetry": 0.75, "isotope": "23Na", "quadrupole_coupling_size_MHz": 1.13, "highest_NQR_line_MHz": 0.618}, "Nb": {"Vzz_1e21_V_per_m2": 1.33, "asymmetry": 0.28, "isotope": "93Nb", "quadrupole_coupling_size_MHz": 10.3, "highest_NQR_line_MHz": 1.71}, "Cl1": {"Vzz_1e21_V_per_m2": 8.76, "asymmetry": 0.08, "Vzz_axis": "towards a neighbouring Nb", "isotope": "35Cl", "quadrupole_coupling_size_MHz": 17.3, "highest_NQR_line_MHz": 8.66}, "Cl2": {"Vzz_1e21_V_per_m2": 9.19, "asymmetry": 0.21, "Vzz_axis": "towards a neighbouring Nb", "isotope": "35Cl", "quadrupole_coupling_size_MHz": 18.2, "highest_NQR_line_MHz": 9.14}, "Cl3": {"Vzz_1e21_V_per_m2": 5.59, "asymmetry": 0.11, "Vzz_axis": "towards a neighbouring Nb", "isotope": "35Cl", "quadrupole_coupling_size_MHz": 11.1, "highest_NQR_line_MHz": 5.54}, "Cl4": {"Vzz_1e21_V_per_m2": 9.18, "asymmetry": 0.3, "Vzz_axis": "towards a neighbouring Nb", "isotope": "35Cl", "quadrupole_coupling_size_MHz": 18.1, "highest_NQR_line_MHz": 9.21}, "Cl5": {"Vzz_1e21_V_per_m2": 6.7, "asymmetry": 0.12, "Vzz_axis": "towards a neighbouring Nb", "isotope": "35Cl", "quadrupole_coupling_size_MHz": 13.2, "highest_NQR_line_MHz": 6.63}, "Cl6": {"Vzz_1e21_V_per_m2": 6.23, "asymmetry": 0.15, "Vzz_axis": "towards a neighbouring Nb", "isotope": "35Cl", "quadrupole_coupling_size_MHz": 12.3, "highest_NQR_line_MHz": 6.17}}}, "ground_state": {"method": "r²SCAN+rVV10", "program": "dft", "energy_above_hull_meV_per_atom": 0, "magnetic_order": "none"}, "notes_on_the_results": {"notes": ["By Löwdin's projections, Cl1's p orbital along the axis of Vzz holds 1.72 electrons, and the two across it 1.87 each on average; Cl2's p orbital along the axis of Vzz holds 1.72 electrons, and the two across it 1.87 each on average; Cl4's p orbital along the axis of Vzz holds 1.73 electrons, and the two across it 1.89 each on average. These counts move charge from anions to cations, so they compare only between sites with like neighbours, and to about 0.03 electron. In our tests an imbalance of under 0.2 electron followed the gradient poorly."]}, "run_times": {"this_property": ["r²SCAN+rVV10 single point with electric field gradients (32 atoms, 50 k-points): 23 s on 16 vCPUs (AMD EPYC).", "r²SCAN+rVV10 single point (32 atoms, 50 k-points): 34 s on 16 vCPUs (AMD EPYC).", "Together these used 15 vCPU-minutes."]}}